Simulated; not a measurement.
{"formula": "Zr3CoRu2", "space_group": "P4/mmm", "property": "magnetocrystalline anisotropy and orbital moments", "method": {"name": "r²SCAN with spin–orbit coupling, in the projected form, by second variation, summed by tetrahedra", "program": "dft", "known_error": "On 20 ferromagnetic metals in our tests, given their measured structures and orders, it had the measured easy direction for 16 and the anisotropy constant within a factor of two for 10, but another order can reverse its sign. r²SCAN has no unique form for spins that can tilt. On 60 random magnets with small cells, in the DFT code but with smearing, older PAW data and coarser k-meshes, the spin–orbit part in its multicollinear form, which we trust less, differed from the projected form's by a median of 21%, and had the other sign for 6. In the projected form, second variation came within 10% of self-consistent runs for 56 of the 58 of those that had both."}, "notes": ["The anisotropy is for 0 K, and includes the dipolar energy. We haven't tested the orbital moments against measurements.", "An element's sites are numbered as they come in the structure.", "The remaining notes are on the crystal's structure and ground state.", "r²SCAN puts the magnetic metals Cr, Fe and Co too low in energy beside many of their compounds, so one that has been made can seem unstable, most of all where that element is among its competing phases.", "r²SCAN can give a metal moments that are too large, or that the real one lacks, and can choose the wrong order."], "caution": "Some of these results are doubtful; see the notes after them.", "values": {"anisotropy_constant_MJ_per_m3": 0.0079, "anisotropy_energy_meV_per_magnetic_atom": 0.005, "easy_axis": "c", "direction_is_clear_of_the_k_point_error": false, "spin_magnetisation_T": 0.13, "orbital_moments_μB": {"spins along c": {"Zr2": -0.005, "Co": 0.056, "Ru": -0.001}, "spins along a": {"Zr2": -0.005, "Co": 0.055, "Ru": 0.003}}}, "structure": {"cell": {"a": 3.239, "c": 9.767}, "sites": [["Zr", "1a", 0, 0, 0], ["Zr", "2g", 0, 0, 0.3362], ["Co", "1d", 0.5, 0.5, 0.5], ["Ru", "2h", 0.5, 0.5, 0.1673]], "relaxed_in": "r²SCAN", "starting_structure": "a calculated one from the Alexandria database"}, "ground_state": {"method": "r²SCAN", "program": "dft", "energy_above_hull_meV_per_atom": 9, "magnetic_order": "ferromagnetic"}, "notes_on_the_results": {"notes": ["Spin–orbit coupling is added to the collinear state by second variation. In r²SCAN the spin moments within atomic spheres are Zr2 −0.08, Co 1.58, Ru 0.05 μB.", "The easy axis comes out as c. Spins at right angles to it, along a, cost 0.0050 meV per magnetic atom more, so K = 0.0079 MJ/m³, to within about 0.0057 from the k-points and how they are summed. K is too near its error, so which direction is easier isn't settled.", "In meV per magnetic atom, the energy along a less that along c is made of +0.0155 from spin–orbit coupling in second variation with smearing, +0.0011 from removing the smearing and −0.0116 from the dipolar fields between the atoms (without a sample's shape). Half the change in each element's spin–orbit energy is Zr +0.0339, Co −0.0247, Ru +0.0068. That splits what two elements cause together equally between them, and would add up to the first part if second order were exact.", "Orbital moments are means over a site's atoms, projected on orthogonalised (Löwdin) atomic orbitals, in second variation, and positive where parallel to the atom's spin.", "The anisotropy field 2|K|/M would be 0.147 T and the hardness 0.74, but no field, magnetic hardness or energy product is given as a value, since K's sign isn't settled.", "The dipolar part is summed over the spin density of the run without spin–orbit coupling. It leaves out each atom's field on itself, taking an atom to be all the points that lie nearest to it. With touching spheres as the atoms, it would be −0.0112 meV per magnetic atom, in place of −0.0116.", "In its projected form, r²SCAN sees the spin density only along the direction that is being tested, so a tilt of the spins away from that direction has no exchange field.", "The finest k-mesh has 3,456 points. The directions' energies are summed on it by tetrahedra, which have no smearing but converge more slowly with the k-mesh. The density, the spin and orbital moments and the elements' shares have a Gaussian smearing of 0.1 eV. The PAW data and the cutoff, of 561 eV, are the defaults of the DFT code."]}, "run_times": {"this_property": ["r²SCAN single point (6 atoms, 432 k-points, spin-polarised): 35 s on 4 vCPUs (Intel Xeon).", "NumPy and SciPy, dipolar sum over the spin density: 6 s on 4 vCPUs (Intel Xeon).", "r²SCAN single point with force-theorem magnetic anisotropy, continued from the converged state (6 atoms, 432 k-points, 3,456-point k-mesh for the non-self-consistent bands, spin-polarised): 5.2 min on 4 vCPUs (Intel Xeon).", "Together these used 23 vCPU-minutes."]}}